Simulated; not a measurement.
{"material": "I4₁/amd HfSiO₄(110) on P6₃/mmc Ti(10-10)", "what": "A dielectric film's permittivity, and the inverse capacitance of its ideal interface, calculated in r²SCAN+rVV10", "check_against_measurements": "The interface capacitance from this method failed its check against measurements, so it is only an ideal, abrupt interface's and shouldn't be taken for a real device's. On six measured capacitors it did worse than guessing, being about 60 m²/F too low for two of amorphous Al₂O₃, for which sapphire stood in, and from 7 too low to 9 too high for the others. The permittivities were far better than guessing, but also missed the bars that were set beforehand: the static one through a few crystals with soft modes, and the electronic one narrowly.", "cell": {"method": "Both lattices are from r²SCAN+rVV10 in VASP, and the electrode is strained to fit the film. This is the pair's smallest fit, whose faces needn't be those that would grow. The learned potential PET-MAD, with D3's dispersion, relaxed 32 placings and chose the endings and how the two lie. r²SCAN+rVV10 in our DFT code then relaxed the stack to 0.01 eV/Å, within any symmetry that it nearly had, and with the electrode's last 3 Å held where that potential left it. The DFT runs have no spin. It wasn't searched for unstable modes, and nothing tests whether the two would react.", "film": {"bulk_lattice_lengths_A": [6.557, 6.557, 5.963], "atoms": 60, "thickness_between_outer_atoms_A": 22.7, "plane_at_the_interface_before_relaxing": "2 O"}, "electrode": {"bulk_lattice_lengths_A": [2.93, 2.93, 4.638], "atoms": 16, "thickness_between_outer_atoms_A": 8.2, "plane_at_the_interface_before_relaxing": "2 Ti", "strain_in_the_plane": "+1.8% and −0.0%"}, "shortest_distance_across": "2.12 Å, from the electrode's Ti to the film's O"}, "definitions": "The permittivity is along the film's normal. For a film of thickness t, 1/C per area is t/(ε ε₀) plus this one interface's inverse capacitance, and a capacitor's other interface adds its own. t counts from where the film would begin if all its atoms had the density of its middle, and each Å by which that plane is moved into the film adds 11.29/ε m²/F. A negative value only means that the film acts thinner than t. The added oxide thickness is the same quantity in Å of SiO₂. The electrode's imperfect screening is included. A small part of that, the Fermi level's rise within its bands, was worked out from its levels outside the program. Here t counts from 0.70 Å above the electrode's highest atom. Our DFT code's own output counts t from the input's dielectric_boundary, midway between the two sides, and lacks that small part, so it prints another value.", "with_relaxed_ions": {"method": "r²SCAN+rVV10, on 5×5 k-points with 0.15 eV of Gaussian smearing. A charged sheet over the film draws in 3×10¹² electrons per cm², and the values come from a straight line through the potential's change in the film. The ions relax in its field, at 0 K, with the film free along its normal and in shear but clamped in its plane. Constant forces cancel those that the first relaxation left.", "program": "Our DFT code (PAW, 500 eV)", "known_error": "The permittivity was a median of 4% from measurements at room temperature, on 39 crystals, but four of the five measured above 30 came out 18 to 110% too high. The inverse capacitance failed its check, and in trials on about 40 stacks a thicker film, a tighter relaxation or an electrode's finer k-mesh moved it by up to 0.8 m²/F, but for one that then fell into another structure.", "errors_from_the_lines_bend_and_any_leak_alone": {"permittivity": 0.003, "inverse_capacitance_m2_per_F": 0.003}, "static_permittivity": 11.4, "inverse_interface_capacitance_m2_per_F": -0.7, "added_oxide_thickness_A": -0.3}, "with_frozen_ions": {"method": "r²SCAN+rVV10, on 5×5 k-points with 0.15 eV of Gaussian smearing. A charged sheet over the film draws in 3×10¹² electrons per cm², and the values come from a straight line through the potential's change in the film. The ions are frozen.", "program": "Our DFT code (PAW, 500 eV)", "known_error": "The permittivity was 5% too high on average, against 36 measured crystals. This inverse capacitance wasn't compared with measurements. A k-mesh twice as fine moved it by up to 0.3 m²/F on ten electrodes. VASP repeated it within 0.5 on five of the six stacks that had a value in both codes.", "errors_from_the_lines_bend_and_any_leak_alone": {"permittivity": 0.006, "inverse_capacitance_m2_per_F": 0.06}, "electronic_permittivity": 3.67, "inverse_interface_capacitance_m2_per_F": -2.9, "added_oxide_thickness_A": -1.0}, "bulk_crystal": {"method": "The dielectric response of the film's bulk crystal in r²SCAN+rVV10, along the film's normal, at 0 K and in a fixed cell", "program": "our DFT code", "known_error": "Against measurements, the electronic value was 5% too high on average (41 crystals). The static one was a median of 5% off (43), but up to 60% too high where a mode is soft, and over three times too high in rutile.", "pressure_at_this_lattice_GPa": 0.7, "static_permittivity": 11.4, "electronic_permittivity": 3.66}, "structure": {"about": "As relaxed above. The first 60 atoms are the film's.", "cell_in_the_plane_A": [[5.512, 0.0], [-2.288, 5.015]], "symbols": "O O Hf Si O O O O Hf Si O O O O Hf Si O O O O Hf Si O O O O Hf Si O O O O Hf Si O O O O Hf Si O O O O Hf Si O O O O Hf Si O O O O Hf Si O O Ti Ti Ti Ti Ti Ti Ti Ti Ti Ti Ti Ti Ti Ti Ti Ti", "positions_A": "0.27 3.58 37.90; 2.94 1.42 37.90; 4.36 2.50 36.87; 0.46 5.01 37.12; -0.88 4.70 36.16; 4.09 0.30 36.16; 2.93 2.93 35.47; 0.28 2.07 35.47; -0.01 -0.01 34.65; 1.61 2.50 34.62; 1.47 3.86 33.77; 1.75 1.14 33.77; 4.50 1.13 33.18; -1.28 3.86 33.18; 2.75 -0.01 32.32; 4.36 2.50 32.32; 3.06 2.06 31.46; 0.15 2.94 31.46; 1.30 0.43 30.85; 1.92 4.57 30.85; 1.61 2.50 29.99; 5.51 -0.01 29.99; -0.14 1.36 29.13; 3.36 3.64 29.13; 0.60 3.64 28.53; 2.61 1.36 28.53; 4.36 2.50 27.67; 2.75 -0.01 27.67; -0.84 4.57 26.81; 4.05 0.43 26.81; 2.91 2.94 26.20; 0.31 2.06 26.20; 5.51 -0.01 25.35; 1.61 2.50 25.35; 1.47 3.87 24.49; 1.75 1.13 24.49; 4.50 1.13 23.88; -1.29 3.87 23.88; 2.75 -0.01 23.02; 4.36 2.50 23.03; 3.06 2.06 22.17; 0.15 2.94 22.17; 1.29 0.43 21.55; 1.92 4.57 21.55; 1.61 2.50 20.71; 5.51 -0.01 20.69; -0.15 1.36 19.83; 3.36 3.64 19.83; 0.62 3.63 19.25; 2.60 1.37 19.25; 4.36 2.50 18.34; 0.46 5.01 18.43; -0.84 4.53 17.58; 4.05 0.47 17.58; 2.87 2.88 16.79; 0.34 2.11 16.79; -0.01 -0.01 16.19; 1.61 2.50 15.71; 1.45 4.29 15.24; 1.76 0.71 15.24; 3.22 5.01 6.00; 4.36 2.50 6.77; 2.41 3.75 8.38; 3.56 1.25 9.19; 3.22 5.01 10.90; 4.36 2.50 11.72; 2.41 3.76 13.42; 3.53 1.20 14.18; 1.61 2.50 6.00; 0.46 5.01 6.77; 0.80 1.25 8.38; -0.35 3.75 9.19; 1.61 2.50 10.89; 0.46 5.01 11.68; 0.81 1.24 13.42; -0.31 3.80 14.18"}, "run_times": ["structure search with the learned potential PET-MAD and D3 (76 atoms): 283 s on 16 vCPUs (AMD EPYC).", "r²SCAN+rVV10 relaxation of the stack in our DFT code (76 atoms): 156 s on 16 vCPUs (AMD EPYC).", "r²SCAN+rVV10 gating of the stack with frozen ions in our DFT code (76 atoms): 273 s on 16 vCPUs (AMD EPYC).", "r²SCAN+rVV10 gating of the stack with relaxed ions in our DFT code (76 atoms): 1,141 s on 16 vCPUs (AMD EPYC).", "r²SCAN+rVV10 dielectric response of the bulk crystal in our DFT code (12 atoms): 65 s on 16 vCPUs (AMD EPYC)."]}